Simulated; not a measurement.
{"formula": "La3Ni4", "space_group": "Cmcm", "property": "optical response and colour of a metal", "method": {"name": "r²SCAN", "program": "dft", "known_error": "In our tests on 21 metals, its reflectance near 633 nm missed the measured one by 4 percentage points in the median, but by 19 to 28 in copper, TiN and AuAl₂, and in an earlier test by 38 in VN."}, "notes": ["The spectrum is that of independent particles, without local fields or spin–orbit coupling. The free electrons' damping isn't calculated, but taken as 0.1 eV. The transitions between bands are smeared by 0.1 eV, and their lifetimes, which would smooth peaks and dips, are left out.", "A reflectance is a flat surface's at normal incidence, and the colour is that of its mirror reflection in daylight. They and ε are means over polarisations. The film is free-standing and has that mean ε, and the sunlight is AM1.5G. The sphere is far smaller than the wavelength, and a value for a range is a mean over photon energy.", "r²SCAN misplaces the f levels of La, so the transitions from or to them are unreliable.", "The lowest plasmon is taken as the first energy at which ε₁ rises through zero with an ε₂ under 2, or under 5 if that zero is sharp. The strongest peak of energy loss can lie far higher. Over 8 eV ε₁ often grazes zero, so the plasmon can be many eV wide, and another zero could have counted. Its energy hasn't been tested against measurement."], "structure": {"cell": {"a": 4.351, "b": 9.321, "c": 13.841}, "sites": [["La", "4c", 0, 0.0389, 0.25], ["La", "8f", 0, 0.2553, 0.5981], ["Ni", "4a", 0, 0, 0], ["Ni", "4c", 0, 0.3405, 0.25], ["Ni", "8f", 0, 0.4536, 0.0837]], "relaxed_in": "r²SCAN", "starting_structure": "a calculated one from the Alexandria database"}, "values": {"unscreened_plasma_energy_of_free_electrons_eV": 2.41, "least_unscreened_plasma_energy_over_polarisations_eV": 2.07, "polarisation_of_plasmon_and_onset": "along b", "lowest_plasmon_eV": 12.27, "interband_onset_eV": null, "reflectance_percent": {"450 nm": 54, "550 nm": 56, "633 nm": 57, "650 nm": 57}, "permittivity_at_633_nm": {"ε1": 0.98, "ε2": 25}, "interband_ε2": {"0.5 eV": 66, "0.75 eV": 50, "1 eV": 39, "1.25 eV": 28, "1.5 eV": 27, "2 eV": 24, "3 eV": 16, "5 eV": 6.9}, "colour_CIELAB": {"L*": 79, "a*": 0, "b*": 2, "C*": 2}, "sunlight_absorbed_by_an_opaque_piece_percent": 42, "daylight_through_a_10_nm_film_percent": 19, "width_of_hyperbolic_range_eV": 0.0, "absorption_of_a_small_sphere_in_water_um2_per_um3": {"400 to 700 nm": 14, "700 to 1350 nm": 4.6}, "mean_interband_ε2_from_800_to_2500_nm": 39}, "ground_state": {"method": "r²SCAN", "program": "dft", "energy_above_hull_meV_per_atom": 5, "magnetic_order": "none"}, "notes_on_the_results": {"notes": ["The free electrons' plasma energy is 2.41 eV (2.5 along a, 2.6 along b and 2.1 along c). The plasmon is given for light polarised along b, where the crystal conducts best. That polarisation's ε₁ first rises through zero at 0.37 eV, but with an ε₂ of 71 that is too damped to count as a plasmon. The lowest zero that is sharp, or has little loss, is the plasmon at 12.27 eV.", "For light polarised along b, the ε₂ of the transitions between bands is already over 1 at 0.3 eV, the lowest energy that is looked at, so no onset is given. A clear window, in which it stays under 1 just above the plasmon, is looked for only where the plasmon lies under 5 eV.", "At 633 nm, by axis, ε is −2.1 + 20i along a, 5.9 + 31i along b and −0.86 + 23i along c. Depending on the polarisation, it reflects 56% along a, 58% along b and 57% along c, a contrast of 2 points.", "The absorption of a small sphere of it in water has no strong, clear peak between 0.5 and 5 eV, but rises to 78 μm² per μm³ by 5 eV. The sphere's plasmon needs ε₁ near −3.5 and a small ε₂.", "From 0.3 eV, the lowest energy that is looked at, to 1.48 eV, ε₁ is negative for one polarisation and positive for another, and that is the widest of several such stretches. But to count as hyperbolic it has to be larger in size than ε₂ in both, and no such range is 0.05 eV wide. Within that stretch it comes nearest at 0.88 eV, where ε is −16 + 46i along a, 18 + 38i along b and 4.3 + 42i along c."]}, "run_times": {"this_property": ["r²SCAN single point with independent-particle optics (14 atoms, 240 k-points, 120-point k-mesh for the optics, 300 bands, k·p interpolation between the k-points): 5.2 min on 4 vCPUs (AMD EPYC)."]}}